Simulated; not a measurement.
{"formula": "TlHgNpBr6", "space_group": "P312", "property": "band gap", "method": {"name": "HSE06, without phonons or spin–orbit coupling", "program": "dft", "known_error": "We have no test on such magnets, and in our tests on four magnetic dioxides of actinides HSE06 missed the measured gap by 0.3 eV on average."}, "notes": ["Whether the gap is direct is judged in the zone of the magnetic cell, which is twice as large as the crystal's primitive cell and folds its bands.", "Spin–orbit coupling, which is left out, splits a partly filled f shell, and may change this gap markedly.", "The remaining notes are on the crystal's structure and ground state.", "A partly filled 5f shell has several states in r²SCAN, and a calculation can end in one that is up to 0.1 eV per atom above the lowest, with another gap and another ranking of the magnetic orders.", "The ground state's moments on neptunium are the spins alone, without the orbital moments that spin–orbit coupling brings. The real moments on neptunium, and their order, may be quite different, or they may vanish.", "r²SCAN puts the filled 5f levels of neptunium too high and the empty ones too low, so the real gap may be much wider than r²SCAN's, as it was by 1.5 to 2 eV in our tests of three dioxides.", "r²SCAN+rVV10 can choose the wrong magnetic order, or give one to a crystal that really has none."], "caution": "The crystal's structure or ground state is in some doubt; see the notes after the results.", "structure": {"cell": {"a": 7.401, "c": 6.494}, "sites": [["Tl", "1a", 0, 0, 0], ["Hg", "1d", "1/3", "2/3", 0.5], ["Np", "1e", "2/3", "1/3", 0], ["Br", "6l", 0.3655, 0.0035, 0.7382]], "relaxed_in": "r²SCAN+rVV10", "starting_structure": "a calculated one from the Alexandria database"}, "values": {"band_gap_eV": 1.82, "gap_type": "direct", "least_direct_gap_eV": 1.82, "band_gap_with_spin_orbit_eV": null}, "ground_state": {"method": "r²SCAN+rVV10", "program": "dft", "energy_above_hull_meV_per_atom": 132, "band_gap_eV": 0.74, "band_gap_with_spin_orbit_eV": 0.51, "magnetic_order": "antiferromagnetic", "kind_of_order_is_decided_in_this_method": false}, "notes_on_the_results": {"notes": ["HSE06 with spin–orbit coupling isn't set up here for magnets. The change that the coupling makes in r²SCAN+rVV10 would leave a gap of 1.59 eV, but what it does to this partly filled shell there needn't hold in HSE06.", "The remaining notes are on the crystal's structure and ground state.", "The crystal's relaxation moved far from the starting structure.", "The magnetic order is undecided, since the lowest states are too close to rank with confidence.", "The gap depends on the order: in r²SCAN+rVV10 and on the same k-points, another state, with a net moment of 4.0 μB per formula unit, has a gap that is 0.13 eV narrower."]}, "run_times": {"this_property": ["HSE06 single point with band energies (18 atoms, 18 k-points, bands at 4 k-points, spin-polarised): 12 min on 16 vCPUs (Intel Xeon).", "HSE06 single point with band energies (18 atoms, 18 k-points, bands at 4 k-points, spin-polarised): 5.0 min on 32 vCPUs (Intel Xeon).", "PBEsol+U single point, 3 runs (18 atoms, 2×2×2 k-mesh, spin-polarised): 20 to 83 s each on 4 vCPUs (Intel Xeon), summing to 2.7 min.", "PBEsol+U search for the lowest filling of the orbitals (18 atoms, 2×2×2 k-mesh, spin-polarised, light settings): 1.7 min on 4 vCPUs (Intel Xeon).", "Together these used 6.1 vCPU-hours."]}}